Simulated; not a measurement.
{"material": "amorphous In₅₀Ge₃₀Si₂₀ oxide", "nominal_atomic_percent": {"Ge": 10.91, "In": 18.18, "O": 63.64, "Si": 7.27}, "how_its_cells_were_made": "The learned potential PET-MAD-S 1.6 cooled 6 melts of about 99 atoms (starting temperature 3400 to 3800 K) at 76 to 84 K/ps, with its pressure corrected to DFT's, to 45% of their starting temperature, and then to 300 K in a few ps. VASP, in r²SCAN+rVV10 without spin, then relaxed each glass's atoms and volume at 0 K. Springs kept the hot anions from pairing. So fast a quench leaves more disorder than a real glass has, and the composition may really crystallise or unmix.", "cell": "Number 5 of 6. One cell's values scatter about the glass's.", "atoms_in_the_cell": {"Ge": 11, "In": 18, "O": 63, "Si": 7}, "structure": {"method": "A learned potential's quench, last relaxed in r²SCAN+rVV10 by our DFT code.", "cubic_cell_side_angstrom": 10.845, "positions_angstrom": {"Ge": [[8.07, 3.99, 8.97], [2.22, 0.47, 7.48], [9.11, 7.57, 4.98], [9.02, 2.81, 5.4], [0.64, 5.84, 2.51], [7.67, 1.74, 0.45], [6.32, 5.31, 0.58], [10.15, 0.71, 3.59], [3.03, 4.42, 0.48], [8.67, 4.44, 1.84], [10.27, 10.81, 0.75]], "In": [[6.07, 3.08, 3.46], [7.4, 1.09, 8.0], [3.11, 10.13, 10.54], [1.11, 2.96, 5.86], [4.76, 10.6, 2.43], [10.15, 10.38, 6.58], [1.69, 6.47, 5.26], [1.28, 9.29, 2.83], [6.81, 7.68, 3.2], [10.63, 5.48, 7.69], [4.79, 2.17, 10.67], [7.14, 10.77, 4.92], [1.74, 7.26, 10.56], [4.0, 8.91, 5.25], [4.33, 1.63, 5.75], [2.76, 4.08, 8.36], [9.23, 7.65, 0.92], [0.09, 2.08, 9.27]], "O": [[0.2, 6.39, 0.89], [3.1, 0.55, 8.96], [6.3, 1.87, 1.55], [4.77, 3.77, 8.18], [3.18, 10.72, 6.12], [10.47, 2.25, 4.45], [7.22, 3.46, 7.45], [5.9, 9.4, 3.86], [4.87, 9.2, 0.65], [2.97, 3.01, 10.2], [2.74, 6.01, 1.79], [0.82, 7.3, 3.5], [2.56, 2.45, 4.33], [10.39, 6.82, 5.9], [1.93, 8.93, 0.87], [8.93, 2.9, 1.01], [8.94, 5.42, 8.81], [4.79, 4.29, 0.75], [5.84, 6.77, 10.55], [1.72, 4.91, 6.62], [6.54, 1.38, 9.89], [9.32, 8.31, 9.82], [0.24, 10.35, 4.5], [0.85, 7.14, 8.5], [3.59, 6.85, 4.28], [7.26, 8.39, 1.27], [0.7, 3.92, 8.87], [7.79, 7.68, 7.68], [3.75, 0.8, 1.0], [8.67, 1.23, 6.18], [5.35, 1.19, 3.95], [2.73, 5.56, 10.02], [4.06, 4.4, 3.34], [1.48, 4.79, 3.81], [8.85, 2.38, 9.16], [0.51, 1.22, 7.27], [7.93, 3.48, 4.3], [8.24, 5.79, 0.74], [10.04, 4.81, 2.82], [5.99, 5.77, 7.03], [2.88, 8.49, 9.15], [8.45, 0.56, 3.41], [5.34, 3.53, 5.59], [6.03, 0.59, 6.56], [2.15, 3.47, 1.73], [0.19, 0.89, 2.08], [2.54, 7.88, 6.51], [8.77, 9.24, 5.46], [6.85, 4.04, 10.23], [6.74, 9.07, 9.61], [8.6, 0.27, 0.37], [7.43, 6.9, 5.24], [2.74, 2.27, 7.03], [10.02, 3.79, 6.42], [3.18, 9.67, 3.49], [10.27, 9.31, 1.65], [1.09, 9.71, 7.61], [8.63, 10.19, 8.12], [8.9, 7.41, 3.24], [5.36, 6.52, 2.34], [0.44, 0.34, 10.24], [6.92, 4.52, 2.21], [5.53, 8.35, 6.45]], "Si": [[3.96, 6.04, 2.95], [1.85, 8.28, 7.92], [6.61, 7.22, 6.67], [6.13, 8.35, 0.09], [8.16, 8.78, 8.84], [2.57, 3.64, 3.28], [5.78, 4.17, 7.01]]}}, "density": {"method": "The volume that VASP's r²SCAN+rVV10 gave after the learned potential's quench.", "known_error": "It was 4% from the measured density (root mean square) in 45 oxide glasses and dense films.", "g_per_cm3": 5.3}, "thermal_conductivity": {"method": "Calculated by the harmonic theory of Allen and Feldman, in r²SCAN+rVV10 without spin, by our plane-wave PAW DFT code. That relaxed the cell's atoms again at its volume, to 0.003 eV/Å, and found its force constants by perturbation theory, at 500 eV and Γ. They were interpolated to 4×4×4 wavevectors, with the long-ranged forces of the Born charges. A mode's diffusivity sums its couplings to the others by the heat flux, and we gave that sum's delta function a Gaussian's standard deviation of 1.2 meV, which is four spacings of the lower half of the modes. The modes have Bose–Einstein statistics, and the structure is frozen at every temperature. Anharmonicity, the long free paths of sound waves, any electrons' heat and a film's interfaces are left out.", "known_error": "It usually reads low, and it failed its check on films. For about 55 bulk oxide glasses at room temperature, it gave a median 0.8 of the measured value, and 0.65 to 1.1 for eight in ten. About a quarter of those were measured as diffusivities, which we multiplied by our own heat capacities. For 19 oxide and nitride films the median was 0.8 too, but that range was 0.5 to 1.6, and it predicted the changes between one laboratory's films no better than assuming none. In–Zn and In–Ga–Zn oxides read 0.45 to 0.75, and no oxide of Hf or Zr could be checked. Other temperatures are nearly unchecked, and the cold values can be much lower still, as Si₃N₄'s was at 100 K.", "at_300_k_w_per_m_k": 0.636, "along_x_y_and_z_at_300_k_w_per_m_k": [0.645, 0.593, 0.67], "by_temperature_w_per_m_k": {"100 K": 0.379, "150 K": 0.485, "200 K": 0.554, "250 K": 0.602, "300 K": 0.636, "400 K": 0.679, "500 K": 0.704, "600 K": 0.719}}, "dielectric_response": {"method": "Perturbation theory in r²SCAN+rVV10 by our DFT code, on a shifted 2×2×2 mesh, with the ions' part from the harmonic modes at Γ. One soft mode can dominate that part in a cell.", "known_error": "These weren't themselves checked against measurements. In 356 oxide cells both constants were a median 2% above those of a method in VASP, whose static constant erred by about 25% against measured oxides. That one was 1.6 to 1.8 times too high for five of nine films with much La or Zr, and only 0.4 to 0.6 of the four highest measured constants, those of Nb₂O₅, SrTa₂O₆, LaLuO₃ and a bismuth borate.", "electronic_dielectric_constant": 3.49, "static_dielectric_constant": 11.7, "mean_born_charges_e": {"Ge": 3.42, "In": 3.27, "O": -1.9, "Si": 3.33}}, "run_times": ["r²SCAN+rVV10 relaxation, perturbation theory with a field and Allen–Feldman sums in our DFT code (99 atoms): 755 s on 16 vCPUs (AMD EPYC)."]}